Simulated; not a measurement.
{"title": "On bare rutile SnO₂(110), one Sn atom takes 1 Me₂amd", "sort": "removal by an acid", "process": "A model of a step in thermal atomic layer etching. Materials and reagents are varied systematically, so this pair needn't be a known or workable etch.", "surface": "bare rutile SnO₂(110). The reacting atom is one of the top Sn atoms, chosen for its low coordination. It starts with 5 O as neighbours.", "notation": "Each energy is that of its equation's right side less the left, so it's negative where energy is released. What isn't in square brackets is a gas. Me₂amd is N,N'-dimethylacetamidinate.", "series": [{"series": "On oxides, a metal atom takes 1 Me₂amd", "what_changes": "the surface", "here": "bare rutile SnO₂(110)"}, {"series": "On the (110) face of a rutile dioxide, a metal atom takes 1 Me₂amd", "what_changes": "the compound", "here": "SnO₂"}, {"series": "On bare rutile SnO₂(110), one Sn atom takes 1 of an anionic ligand", "what_changes": "the ligand", "here": "Me₂amd"}, {"series": "On bare rutile SnO₂(110), one Sn atom takes one Me₂amd after another", "what_changes": "their number", "here": 1}], "method": {"slab": "The slab was cut from the bulk crystal, with 4 trilayers, of which the lowest 2 are held. Its back is bare and relaxed. For this record DFT relaxed all but the 72 held atoms of the slab's 144 (Sn₄₈O₉₆), in a periodic cell of 11.71 by 11.71 Å at 70° (1.29 nm²) that is 32.5 Å high.", "dft": "Plane-wave PAW DFT in our DFT code, with a cutoff of 570 eV (around which the plane waves fade out), the Γ point alone, Gaussian smearing of 0.02 eV and a dipole correction. Each gas is one molecule in a box, at the same cutoff. Structures were converged on r²SCAN+rVV10's own forces, to 0.03 eV/Å unless a doubt says otherwise, by our optimiser, in which a learned potential only chooses the next point. Each energy is then a single point with a search for lower electronic states, magnetic ones included. The values in HSE06-D3(BJ), rev-vdW-DF2, RPBE and ωB97M-V are such single points on r²SCAN+rVV10's structures, and not those methods' own minima or saddles. RPBE has no dispersion term, so can put a state that dispersion binds, as it does a large adsorbed molecule, far too high.", "search": "Each changed surface was searched with the potential PET-MAD-S 1.6, learned from r²SCAN without spin, with D3(BJ) added, in 432 relaxations from random starts, short hot dynamics, ligands placed anew, hops of anions and hops of protons. Only forms in which every ligand is whole and bonded to the reacting atom, and no other metal atom has moved by over 1.6 Å, were counted. Those counts include a deeper search, from new starts and with more moves of anions, for the surface with 1 Me₂amd on its Sn atom and 1 H on its O atoms. Molecules' shapes and spins were searched with the learned potential OrbMol-v2. DFT relaxed the lowest one or few of each, and its own lowest is given. A lower form may exist."}, "known_errors": ["This sort missed our check against whether acetylacetone etches oxide powders continuously, a little or not at all, which tests only an order. Over 9 cases, the energy of an atom's whole removal from one flat face in r²SCAN+rVV10 put 7 of 20 like pairs (35%) in the measured order, where the mark was 75% and chance gives 50%. So these energies alone don't tell which oxides an acid etches. No other acid was tested. Split afterwards, 4 of 6 pairs of one valence were right, but only 3 of the other 14. The likely reason is that these energies lack the entropy of the gas that is used up, and so favour a metal that takes more ligands.", "A search with twice the effort and another seed led DFT to a form of one of the changed surfaces over 0.1 eV lower in 11 of 46 repeated cases (by up to 1.33 eV). Those repeats were made without any deeper search. On halides, slabs with 1.5 to 2.1 times the atoms changed 12 cases' energies by 0.076 eV on average (2.1% of their mean size), and by at most 0.22. VASP, on the same structures and where it found the same total moments, changed 26 cases' energies by 0.035 eV on average (1.3% of their mean size), and by at most 0.18. A finer k-mesh changed 24 cases' energies by 0.007 eV on average (0.2% of their mean size), and by at most 0.08.", "With two or more ligands on the atom, one search alone can miss a far lower form. ", "Molecules and crystals passed our check of the changes between like cases, against measured or tabulated enthalpies, which include the vibrations that these energies lack. r²SCAN+rVV10's mean errors, with their shares of the enthalpies' mean size, were 0.17 eV (5%) for 19 sublimations of halides, 0.10 eV (9%) for 13 gaseous dimers and adducts, 0.31 eV (33%) for 9 gas reactions that each exchange two to four F for Cl (half of it from InF₃ alone) and 0.33 eV (35%) for 4 reactions that form gaseous acetylacetonates. In the first two groups its values mostly lie above the enthalpies. On r²SCAN+rVV10's structures the four shares were 4, 8, 50 and 52% in HSE06-D3(BJ); 11, 10, 39 and 46% in rev-vdW-DF2; 43, 42, 41 and 53% in RPBE; 4, 5, 35 and 24% in ωB97M-V.", "Energies are electronic ones, extrapolated to no smearing, with no zero-point, thermal or entropy terms and no spin–orbit coupling. They hold for this slab and coverage, and the slab's size wasn't varied for this case.", "These are differences between minima. No barrier was calculated, nor any decomposition of the ligands, and each gas is the one written molecule, though some would condense or form larger ones."], "doubts": ["Binding on this face changes with the number of layers. On the bare slab, split water is bound about 0.1 eV (6%) more weakly than with five or six."], "values": [{"quantity": "energy to take up the last ligand from its acid", "definition": "[the starting surface] + H(Me₂amd) → [the surface with 1 Me₂amd on its Sn atom and 1 H on its O atoms]", "eV": {"r²SCAN+rVV10": -3.48, "HSE06-D3(BJ)": -3.46, "rev-vdW-DF2": -2.95, "RPBE": -1.35}, "agreement": "The 3 methods with dispersion agree on the sign, and span 0.53 eV, or 15% of r²SCAN+rVV10's value. RPBE, without dispersion, has the same sign as r²SCAN+rVV10."}], "notes": ["In the search for the surface with 1 Me₂amd on its Sn atom and 1 H on its O atoms, the learned potential met a form 1.01 eV below its own lowest, in which a ligand broke up or bonded to another atom than a metal's, and which DFT didn't calculate. That form was passed over, so the state may be metastable."], "states": {"about": "All of these are r²SCAN+rVV10's, unless a key names another method. An atom's number is its place in the cell, and a bonded neighbour is any atom within about 1.3 times the sum of the covalent radii. A slab's gap and edges are those of the whole thin slab at its k-points, surface states and underside included, so they aren't the material's own. The dipole is the whole cell's, and is positive where its positive end is on top. Numbers differ from state to state. Positions are those of the reacting atom, its ligands and their bonded neighbours, or of the atoms around a vacancy, with the vacuum along +z.", "each": [{"state": "the starting surface", "formula": "Sn₄₈O₉₆", "bonded_neighbours_Å": {"Sn116": "O104 1.98, O127 2.05, O128 2.05, O134 2.05, O133 2.05"}, "bonds_that_tie_it_to_the_surface_Å": {"Sn116": [1.98, 2.05, 2.05, 2.05, 2.05]}, "bader_charges_e": {"Sn116": 2.53}, "gap_eV": {"r²SCAN+rVV10": 1.44, "HSE06-D3(BJ)": 2.43}, "band_edges_from_the_vacuum_eV": {"r²SCAN+rVV10": {"highest_filled": -7.84, "lowest_empty": -6.4}, "HSE06-D3(BJ)": {"highest_filled": -8.65, "lowest_empty": -6.22}}, "dipole_e_Å": -0.02, "positions_Å": "O104 12.41 4.58 15.33; Sn116 12.40 4.58 17.31; O127 10.38 4.69 17.60; O128 13.00 6.52 17.60; O133 11.81 2.64 17.60; O134 14.43 4.48 17.60"}, {"state": "the surface with 1 Me₂amd on its Sn atom and 1 H on its O atoms", "formula": "Sn₄₈C₄H₁₀N₂O₉₆", "other_starts_relaxed_by_dft_lie_higher_by_eV": [0.08, 0.11], "bonded_neighbours_Å": {"Sn116": "O128 2.04, O134 2.06, O104 2.06, O127 2.08, O133 2.10, N145 2.16", "H160": "O140 0.97"}, "bonds_that_tie_it_to_the_surface_Å": {"Sn116": [2.04, 2.06, 2.06, 2.08, 2.1]}, "ligands'_bonds_to_metal_atoms_Å": ["Me₂amd: N145–Sn116 2.16, N149–Sn117 2.15"], "rise_from_its_starting_place_Å": 0.13, "bader_charges_e": {"Sn116": 2.56, "N145": -1.29, "N149": -1.29, "sum over the ligands": -0.44}, "gap_eV": {"r²SCAN+rVV10": 1.03, "HSE06-D3(BJ)": 1.82}, "band_edges_from_the_vacuum_eV": {"r²SCAN+rVV10": {"highest_filled": -5.98, "lowest_empty": -4.95}, "HSE06-D3(BJ)": {"highest_filled": -6.56, "lowest_empty": -4.75}}, "dipole_e_Å": 0.99, "positions_Å": "O104 12.38 4.55 15.38; Sn116 12.41 4.63 17.45; Sn117 15.00 6.40 17.46; O127 10.34 4.67 17.54; O128 12.97 6.58 17.23; O133 11.80 2.62 17.59; O134 14.45 4.41 17.33; O140 14.33 1.86 18.90; N145 12.68 4.88 19.57; C146 11.55 4.39 20.36; C147 13.49 5.79 20.14; C148 13.11 6.31 21.50; N149 14.60 6.27 19.57; C150 15.52 7.06 20.39; H151 10.71 5.10 20.37; H152 11.21 3.46 19.92; H153 11.84 4.17 21.39; H154 12.03 6.44 21.53; H155 13.57 7.28 21.69; H156 13.40 5.62 22.30; H157 16.51 6.98 19.94; H158 15.23 8.11 20.43; H159 15.61 6.66 21.39; H160 13.95 2.45 19.56"}, {"state": "H(Me₂amd)", "formula": "C₄H₁₀N₂", "other_starts_relaxed_by_dft_lie_higher_by_eV": [0.05], "bonded_neighbours_Å": {"H1": "N2 1.00"}, "bader_charges_e": {"H1": 0.39, "N6": -1.24}}]}, "run_times": ["r²SCAN+rVV10 relaxation in our DFT code, with the learned potential PET-MAD choosing the steps, 4 runs (144 to 160 atoms): 69 to 262 s each on 16 vCPUs (AMD EPYC, Intel Xeon).", "r²SCAN+rVV10 single point in our DFT code, with a search for lower electronic states, 4 runs (144 to 160 atoms): 75 to 186 s each on 16 vCPUs (AMD EPYC, Intel Xeon).", "search for low forms with the learned potential PET-MAD and D3(BJ), 4 runs (147 to 160 atoms): 1,458 to 3,564 s each on 16 vCPUs (AMD EPYC, Intel Xeon).", "search for low forms with the learned potential PET-MAD and D3(BJ) (144 atoms): 1,638 s on 32 vCPUs (Intel Xeon).", "rev-vdW-DF2 single point in our DFT code, with a search for lower electronic states, 2 runs (144 to 160 atoms): 55 to 105 s each on 16 vCPUs (AMD EPYC, Intel Xeon).", "RPBE single point in our DFT code, with a search for lower electronic states, 2 runs (144 to 160 atoms): 53 to 105 s each on 16 vCPUs (AMD EPYC, Intel Xeon 6975P-C).", "HSE06-D3(BJ) single point in our DFT code, with a search for lower electronic states (144 atoms): 14 s on one H200.", "ωB97M-V single point in our DFT code, with a search for lower electronic states (144 atoms): 31 s on one H200.", "HSE06-D3(BJ) single point in our DFT code, with a search for lower electronic states (160 atoms): 20 s on one H100.", "search for a molecule's low forms with the learned potential OrbMol-v2 (16 atoms): 80 s on 8 vCPUs (AMD EPYC).", "r²SCAN+rVV10 relaxation of a molecule in our DFT code, with the learned potential OrbMol-v2 choosing the steps, 2 runs (16 atoms): 28 to 30 s each on 16 vCPUs (AMD EPYC).", "r²SCAN+rVV10 single point of a molecule in our DFT code, with a search for lower electronic states, 2 runs (16 atoms): 45 to 47 s each on 8 vCPUs (AMD EPYC).", "rev-vdW-DF2 single point of a molecule in our DFT code, with a search for lower electronic states (16 atoms): 47 s on 8 vCPUs (AMD EPYC).", "RPBE single point of a molecule in our DFT code, with a search for lower electronic states (16 atoms): 29 s on 8 vCPUs (AMD EPYC).", "HSE06-D3(BJ) single point of a molecule in our DFT code, with a search for lower electronic states (16 atoms): 27 s on 16 vCPUs (AMD EPYC).", "ωB97M-V single point of a molecule in our DFT code, with a search for lower electronic states (16 atoms): 129 s on 16 vCPUs (AMD EPYC)."]}